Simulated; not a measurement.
{"formula": "CsErZnSe3", "space_group": "Cmcm", "property": "point defect", "of": {"defect": "Se vacancy", "site": ["Se", "8f", 0, 0.3817, 0.5564]}, "method": {"name": "HSE06 supercell at one k-point, with the atoms held where r²SCAN+rVV10 left them after a search in PBEsol, and corrected for its size", "program": "VASP 6.6.1, with our DFT code for the band gap and the permittivities, and pydefect 0.10.1 for the correction", "known_error": "Seven anion vacancies' levels were 0.5 eV from measured ones on average."}, "notes": ["Charges from +2 to 0 were calculated, in a supercell of 48 atoms whose images lie 10.0 Å apart. There, at one mean-value k-point, away from Γ, VASP relaxed seven defect structures with PBEsol, and then, with r²SCAN+rVV10, the best at each charge that the defect held. A relaxation stops, often at its first step in the second functional, once it is predicted to gain under 4 meV more in the first or 8 meV in the second, and that gain is counted. One that runs out of steps may have up to 50 meV left. The size correction (after Kumagai and Oba) uses a static permittivity of 6.7 to 12.3 by axis. Of two sites it is on the one that is lowest at a charge of +2, by 0.49 eV in PBEsol. Its other charges were started only there, and on another site its levels may differ.", "The remaining notes are on the crystal's structure and ground state.", "Er is calculated as trivalent, with its 4f electrons held in the core, so their moment and levels are left out. Its PAW file is pslibrary's, regenerated with an added f projector that was set by agreement with VASP.", "The gap in r²SCAN+rVV10 is usually too narrow, but the 4f levels that are left out, above all Pr's and Tb's, can really lie inside a wide gap, and make the real one narrower still."], "caution": "Some of these results are doubtful; see the notes after them.", "structure": {"cell": {"a": 4.092, "b": 15.799, "c": 10.8}, "sites": [["Cs", "4c", 0, 0.2587, 0.25], ["Er", "4a", 0, 0, 0], ["Zn", "4c", 0, 0.5407, 0.25], ["Se", "4c", 0, 0.946, 0.25], ["Se", "8f", 0, 0.3817, 0.5564]], "relaxed_in": "r²SCAN+rVV10", "starting_structure": "a measured one from the Crystallography Open Database"}, "values": {"host_band_gap_eV": 3.05, "stable_charges": [2, 1, 0], "further_charges_may_be_stable": true, "transition_levels": [{"charges": "+2/+1", "above_valence_band_eV": 1.25, "below_conduction_band_eV": 1.79}, {"charges": "+1/0", "above_valence_band_eV": 1.3, "below_conduction_band_eV": 1.74}]}, "ground_state": {"method": "r²SCAN+rVV10", "program": "our DFT code", "energy_above_hull_meV_per_atom": 0, "magnetic_order_without_4f_moments": "none"}, "notes_on_the_results": {"notes": ["VASP then ran HSE06 on three of the defect's structures and on the perfect cell, with the atoms held. Those are the states that were stable in r²SCAN or might become so, and the hybrid hasn't tested any other charge. The valence-band top is the perfect cell's highest level, moved by r²SCAN's step from its k-point to the true top, and the gap of 3.0 eV is HSE06's by our DFT code. The 4f electrons of Er are held in the core, so any band edge, level or trapping that they would bring is left out.", "As the Fermi level rises through the gap, the defect's charge seems to go from +2 to +1, then 0. (+2/+1) lies 1.25 eV above the valence-band top and 1.79 eV below the conduction-band bottom. (+1/0) lies 1.30 eV above the valence-band top and 1.74 eV below the conduction-band bottom. No negative state was found to be stable in the gap.", "Counting from the valence-band top, the study from r²SCAN+rVV10's energies, in the same gap, has (+2/+1) at 1.08 eV; (+1/0) at 1.19 eV.", "At a charge of +2, its nearest Zn (at first 2.42 Å away) moves about 0.6 Å outwards, and its 2 nearest Er (at first 2.84 Å away) move about 0.4 Å outwards. At a charge of +1, with one unpaired electron and 33% of the atoms' spin on one Zn, its nearest Zn (at first 2.42 Å away) moves about 0.1 Å inwards, and its 2 nearest Er (at first 2.84 Å away) move about 0.25 Å outwards. At a charge of 0, its nearest Zn (at first 2.42 Å away) moves about 0.55 Å inwards, and its 2 nearest Er (at first 2.84 Å away) move about 0.1 Å outwards.", "No run was made at a negative charge, since the search stops where PBEsol shows no level of the defect's own for more electrons, so such a state isn't ruled out.", "The study in r²SCAN has these doubts, which the hybrid hasn't tested. A separate search, for the crystal's doping limits, found this defect lower, with a formation energy at the valence-band top of 4.49 eV at a charge of −1 and 7.25 eV at −2, though perhaps on another site. So a stable charge or a level may be missing or wrong here.", "The charge +1 is stable by only 0.03 eV, which is within this method's error, so it may not be stable at all. HSE06 often makes so wide a gap too narrow, by a few tenths of an eV or, in the widest, by over 2 eV, so levels may lie further from one edge or both than is given, and one just inside the true gap may be missed."]}, "run_times": {"this_property": ["Our DFT code, r²SCAN single point, 2 runs (12 atoms): 16 s (48 k-points) and 25 s (120 k-points) on 4 vCPUs (Intel Xeon).", "Our DFT code, r²SCAN single point with band energies (12 atoms, 48 k-points, bands at 49 k-points): 9 s on 16 vCPUs (AMD EPYC).", "Our DFT code, r²SCAN single point with band energies (12 atoms, 48 k-points, bands at 8 k-points): 17 s on 4 vCPUs (Intel Xeon).", "Our DFT code, HSE06 single point with band energies (12 atoms, 48 k-points, bands at 1 k-point): 5.4 min on 16 vCPUs (Intel Xeon).", "Our DFT code, r²SCAN single point with band energies (12 atoms, 81 k-points, bands at 4 k-points): 59 s on 4 vCPUs (Intel Xeon).", "Our DFT code, r²SCAN DFPT Γ-point phonons, permittivity and Born charges with their ground state (12 atoms, 81 k-points, 768-point k-mesh for the field's response in a reduced basis): 32 min on 16 vCPUs (Intel Xeon).", "pydefect, finite-size charge corrections, 9 runs: 2 to 3 s each on 4 vCPUs, summing to 20 s.", "Its runs, timed or not, include those on the perfect crystal, and the semilocal search for the defect's structures."]}}